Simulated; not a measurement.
{"material": "amorphous Ga₉Se₉₁", "family": "infrared chalcogenide glasses", "design": {"base": "Se", "second": "Ga", "second_percent": 9, "third": null, "third_percent": 0, "fourth": null, "fourth_percent": 0}, "nominal_atomic_percent": {"Ga": 9.0, "Se": 91.0}, "method": "One cell of this glass, which learned potentials quenched from the melt and DFT then relaxed. One cell's values scatter about the glass's. The melts were cooled under a load, which was chosen to bring six trial glasses near their measured densities. So fast a quench leaves more disorder than a real glass has, and the composition may really crystallise or unmix. VASP then calculated the cells in r²SCAN+rVV10 at one k-point, without spin. A cell counts as relaxed if no force is over 0.15 eV/Å. A learned potential proposes how the ions follow a strain or a field, and directions in which it slides are pinned. That can leave one cell's modulus a fifth too high. The moduli are Voigt's averages, an upper bound. Neighbours are counted within 0.4 Å of the sum of their covalent radii but not across four-membered rings, and their means are over the atoms. The mean bond length averages each kind of bond's median. The formation energy is from the elements' crystals and molecules, whose runs had their own cutoff and k-meshes, with no correction. The electrons' responses are plain r²SCAN's. The spectrum is of independent electrons on a finer mesh, with the empty bands raised by HSE06's shift. Tauc's line is fitted where α is 100,000 to 400,000 per cm. The index is at 1550 nm, from that spectrum alone. The index leaves out the defects' absorption, below the Tauc gap or under 0.25 eV in r²SCAN. A nearly gapless cell's index can be a fifth from the others'.", "check_against_measurements": {"summary": "Against measurements on chalcogenide films and glasses, this method's mean error, and its root-mean-square error in a change, were: density 3% low and 4% (32 cases, and 1 with no value); Young's modulus 14% low and 20% (32 cases); index 7% high and 11% (18 cases); dielectric constant κ 4% high and 24% (8 cases, and 2 with no value); Tauc gap 22% low and 29% (27 cases). Over amorphous materials of all sorts, they were 1% high and 2% for 50 bond lengths, and 1% high and 13% for 53 coordination numbers. Between like materials the Tauc gap did no better than predicting no change. There were too few cases to judge dielectric constant κ. No formation energy or thermal conductivity was compared.", "properties": {"density": {"bar": "met", "least_change_taken_as_resolved": "10%"}, "Young's modulus": {"bar": "missed, with an error in a change of 20%, against a bar of 13% and 44% for predicting no change", "least_change_taken_as_resolved": "22%"}, "refractive index": {"bar": "missed, with an error in a change of 11%, against a bar of 3.5% and 22% for predicting no change", "least_change_taken_as_resolved": "13%"}, "mean bond length": {"bar": "missed, with an error in a change of 2.7% among films, against a bar of 2% and 22% for predicting no change", "least_change_taken_as_resolved": "4%"}, "mean coordination number": {"bar": "missed, with an error in a change of 13% (15% among films), against a bar of 10% and 69% for predicting no change", "least_change_taken_as_resolved": "17%"}}, "failed": {"Tauc gap, between like materials": "an error in a change of 29%, against a bar of 9% and 24% for predicting no change"}}, "atoms_in_the_cell": {"Ga": 10, "Se": 93}, "density_g_per_cm3": 4.279, "youngs_modulus_gpa": 11.219, "mean_coordination": 2.252, "mean_bond_length_angstrom": 2.376, "formation_energy_ev_per_atom": -0.069, "bulk_modulus_gpa": 11.681, "shear_modulus_gpa": 4.186, "failures": [], "structure_from_the_learned_potential": {"cubic_cell_side_angstrom": 14.608, "positions_angstrom": {"Ga": [[13.624, 13.855, 5.57], [11.958, 0.786, 8.632], [0.013, 12.873, 2.134], [3.399, 13.798, 1.498], [1.742, 1.274, 4.129], [2.165, 12.426, 5.176], [11.113, 12.186, 3.196], [10.476, 1.153, 5.187], [13.989, 2.982, 6.149], [11.171, 3.958, 6.695]], "Se": [[7.324, 10.669, 8.202], [3.956, 4.594, 13.542], [4.817, 1.988, 4.633], [12.245, 8.245, 12.466], [6.056, 2.443, 6.763], [4.646, 9.69, 2.323], [5.582, 3.468, 12.379], [3.932, 11.42, 8.029], [13.059, 11.12, 2.434], [7.56, 6.553, 11.368], [5.987, 0.192, 11.119], [4.489, 2.493, 8.516], [3.098, 1.448, 2.164], [8.201, 4.891, 4.865], [11.995, 2.942, 4.589], [14.176, 0.301, 3.422], [6.304, 8.342, 5.448], [4.202, 0.387, 9.544], [5.968, 3.426, 3.225], [5.268, 1.192, 13.09], [14.064, 0.854, 7.361], [11.805, 14.447, 0.411], [0.906, 13.258, 9.872], [5.954, 13.015, 4.605], [13.316, 13.101, 10.773], [11.12, 7.456, 1.751], [14.106, 7.588, 9.266], [0.208, 13.334, 14.345], [6.453, 7.293, 9.452], [11.229, 13.444, 5.381], [2.461, 5.235, 7.992], [12.504, 5.654, 1.931], [12.306, 9.491, 6.839], [9.804, 5.843, 6.283], [8.478, 9.615, 12.447], [8.56, 2.028, 14.208], [5.155, 5.738, 0.667], [2.641, 9.922, 9.416], [5.744, 13.301, 1.366], [9.959, 13.569, 1.57], [6.514, 5.193, 8.143], [0.011, 11.759, 5.845], [1.615, 1.691, 12.388], [2.847, 7.343, 7.115], [10.07, 1.849, 7.483], [9.015, 0.236, 12.708], [11.771, 1.943, 10.741], [10.595, 3.139, 14.246], [6.346, 10.075, 11.728], [2.175, 11.631, 10.953], [1.711, 7.098, 2.078], [11.837, 2.0, 1.3], [0.039, 7.045, 5.366], [7.725, 3.77, 9.656], [2.518, 13.392, 13.894], [0.433, 2.673, 10.585], [4.282, 5.046, 2.685], [9.477, 1.322, 10.715], [9.065, 11.359, 14.011], [13.493, 5.319, 14.361], [9.451, 10.145, 7.428], [5.586, 11.068, 0.668], [12.437, 10.053, 13.947], [8.959, 6.446, 1.368], [4.912, 6.578, 6.092], [13.195, 4.547, 7.75], [14.401, 8.311, 11.44], [0.63, 4.963, 11.073], [2.8, 5.422, 10.328], [11.838, 12.99, 8.973], [3.148, 8.388, 12.728], [8.131, 13.597, 4.228], [9.248, 10.65, 3.421], [2.232, 12.048, 2.73], [5.374, 8.442, 13.256], [9.309, 5.318, 10.404], [12.554, 7.845, 5.035], [8.367, 1.362, 4.092], [3.634, 10.633, 5.864], [1.288, 3.488, 4.897], [11.148, 11.772, 13.018], [7.501, 13.037, 8.091], [0.535, 8.282, 0.444], [0.626, 3.999, 0.532], [14.303, 9.579, 7.957], [9.479, 9.201, 5.234], [0.122, 1.864, 14.168], [2.025, 9.863, 14.227], [6.398, 8.301, 3.117], [2.698, 14.599, 5.935], [5.612, 13.651, 6.896], [9.153, 4.572, 2.701], [1.464, 8.383, 4.01]]}}, "structure_relaxed_by_dft": {"cubic_cell_side_angstrom": 14.613, "positions_angstrom": {"Ga": [[13.524, 13.733, 5.632], [12.014, 0.614, 8.776], [14.536, 12.864, 2.195], [3.318, 13.66, 1.58], [1.7, 1.084, 4.16], [2.01, 12.227, 5.236], [10.932, 12.358, 3.084], [10.574, 1.173, 5.392], [14.079, 2.84, 6.325], [11.346, 3.965, 6.936]], "Se": [[7.915, 10.803, 7.876], [3.867, 4.643, 13.653], [4.752, 2.014, 4.719], [11.883, 8.294, 12.162], [5.776, 2.459, 6.924], [4.575, 9.484, 2.35], [5.301, 3.392, 12.377], [4.279, 11.109, 7.96], [12.858, 11.207, 2.342], [7.584, 6.57, 11.651], [5.872, 0.193, 11.129], [4.105, 2.374, 8.571], [3.02, 1.321, 2.178], [8.403, 4.863, 5.169], [12.079, 2.961, 4.763], [14.09, 0.253, 3.514], [6.576, 8.581, 5.448], [4.049, 0.252, 9.605], [6.041, 3.399, 3.361], [5.109, 1.098, 13.136], [14.093, 0.67, 7.456], [11.82, 0.037, 0.428], [0.77, 13.217, 9.863], [5.691, 13.571, 4.628], [13.222, 12.573, 10.658], [10.929, 7.553, 1.655], [0.01, 7.544, 9.586], [0.125, 13.408, 14.407], [6.784, 7.335, 9.623], [11.115, 13.442, 5.372], [2.558, 5.543, 7.771], [12.608, 6.018, 1.825], [12.517, 8.389, 6.997], [9.974, 5.88, 6.576], [7.932, 10.543, 11.669], [8.535, 2.557, 14.153], [5.299, 5.641, 0.679], [2.694, 9.976, 9.337], [5.654, 13.078, 1.376], [9.885, 13.837, 1.492], [6.61, 5.232, 8.414], [14.426, 11.577, 5.833], [1.693, 1.723, 12.461], [2.955, 7.707, 6.981], [10.179, 1.851, 7.696], [8.852, 0.487, 12.972], [11.937, 1.596, 10.976], [10.719, 3.354, 14.123], [5.668, 10.569, 11.696], [2.221, 11.705, 10.872], [1.755, 6.84, 1.7], [11.808, 2.232, 1.271], [0.017, 6.249, 4.91], [7.733, 3.755, 9.887], [2.399, 13.352, 13.936], [0.728, 2.813, 10.605], [4.428, 5.058, 2.74], [9.579, 1.107, 10.879], [8.685, 11.702, 13.683], [13.52, 5.498, 14.22], [9.985, 10.2, 7.006], [5.396, 10.85, 0.635], [11.9, 9.967, 13.779], [8.894, 6.265, 1.555], [5.205, 6.941, 6.317], [13.421, 4.431, 7.96], [14.219, 8.553, 11.606], [1.232, 5.051, 11.113], [3.274, 5.485, 10.035], [11.77, 12.796, 8.85], [2.814, 8.447, 12.64], [7.772, 14.123, 3.669], [9.081, 10.835, 3.302], [2.082, 11.908, 2.747], [5.089, 8.521, 12.977], [9.332, 5.193, 10.806], [13.009, 7.942, 4.756], [8.31, 1.563, 4.63], [3.721, 10.601, 5.753], [1.412, 3.277, 5.077], [10.851, 11.889, 12.869], [7.972, 13.187, 7.763], [0.392, 8.483, 0.746], [0.522, 4.087, 0.471], [14.479, 9.298, 7.952], [9.846, 9.236, 4.803], [14.592, 1.967, 14.033], [1.864, 9.922, 14.279], [6.424, 8.252, 3.116], [2.663, 14.389, 5.961], [5.863, 13.761, 6.98], [9.344, 4.515, 2.991], [1.909, 7.302, 4.016]]}}, "run_times": ["melt and quench on a learned NEP in LAMMPS, and an anneal on PET-MAD-S 1.6, 6 runs (97 to 104 atoms): 726 to 1,216 s each on 4 vCPUs (AMD EPYC, Intel Xeon).", "r²SCAN+rVV10 relaxation in VASP, 6 runs (97 to 104 atoms): 976 to 2,460 s each on 16 vCPUs (AMD EPYC, Intel Xeon).", "a step, with no result, 3 runs: 87 to 125 s each on 16 vCPUs (AMD EPYC, Intel Xeon).", "r²SCAN+rVV10 elastic constants in VASP, 5 runs (97 to 104 atoms): 728 to 1,785 s each on 16 vCPUs (AMD EPYC, Intel Xeon).", "HSE06 levels in VASP, 3 runs (98 to 104 atoms): 254 to 1,384 s each on 16 vCPUs (AMD EPYC).", "r²SCAN optical spectrum in VASP, 3 runs (98 to 104 atoms): 769 to 916 s each on 16 vCPUs (AMD EPYC)."]}